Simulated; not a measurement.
{"material": "amorphous SiO₂/largely crystalline HfO₂ with an oxide layer of 75% Be and 25% Li", "family": "dipole layers between amorphous silica and largely crystalline hafnia", "design": {"dopant": "Li", "codopant": "Be", "share": 75}, "added_cations_1e14_per_cm2": {"Be": 5.44, "Li": 1.81}, "method": "Learned potentials made this structure. NEP89 quenched the two films, and PET-MAD relaxed them, and then, with every mass set to 25 u, melted the middle of the stack at 5000 K, held it at 3200 K for 4.5 ps, cooled it to 1400 K in 9 ps and then to 100 K, and relaxed it. r²SCAN at 500 eV (PAW, Γ point, dipole correction) then relaxed it for up to 12 steps, towards 0.12 eV/Å. Atoms tagged 0 stayed where the potentials put them, and those tagged 2 moved as one body. The undoped stacks' and crystalline oxides' values were calculated beforehand in the DFT code, with the same PAW files. A threshold shift is the vacuum step of a blank, which is the same stack with a layer of HfO₂, less this stack's.", "check_against_measurements": "This method missed its check: for six elements, differences between mean shifts were 0.32 V off, where 0.25 was allowed and predicting no change gives 0.44. That supports a large change's direction, and not its size. The other quantities are unchecked. No measured shift was compared for Be. No measured shift was compared for Li.", "limits": "There is no silicon channel, gate metal or fixed charge, and the layer was put at the interface by hand. The potentials have no explicit long-range electrostatics. PET-MAD's energies favour large dipoles more than r²SCAN's do, so it probably exaggerates differences between layers. The slab's free faces can set its gap. The melt's height is fixed by an assumed volume for each oxide, which the added thickness mostly repeats.", "note": "This is one small glass. Its step scatters from glass to glass by 0.6 to 1.2 V, depending on the layer, so only the mean of many is a prediction. A state's shares are as the DFT code divides it among the atoms, and another division would give other shares.", "zero_of_the_shifts": "The blank only adds HfO₂ to HfO₂, which should shift nothing, yet its vacuum step lies 0.26 ± 0.05 V from that of the stack with no layer, for an unknown cause. So the zero of these shifts is unsure by about that much, and those from the blank were mostly more negative than the measured ones. This layer's mean shift is negative from the blank and positive from the stack with no layer, so the calculation doesn't show which way it moves a threshold.", "threshold_shift_of_all_cells_V": {"mean": -0.21, "standard_error": 0.079, "cells": 128, "mean_from_the_stack_with_no_layer": 0.055}, "r2SCAN": {"vacuum_step_hafnia_less_silica_eV": -1.995, "slab_gap_eV": 3.931, "highest_filled_state_shares": {"O": 0.94, "Si": 0.03, "Hf": 0.0, "Be": 0.02, "Li": 0.0}, "lowest_empty_state_shares": {"O": 0.39, "Si": 0.0, "Hf": 0.61, "Be": 0.0, "Li": 0.0}, "threshold_shift_V": 1.199, "largest_force_left_eV_per_angstrom": 0.114, "dopants": {"Be": {"effective_coordination_number": 3.0, "oxygen_bond_angstrom": 1.556, "share_of_its_oxygens_on_Si": 0.41, "share_of_its_oxygens_on_Hf": 0.59}, "Li": {"effective_coordination_number": 3.4, "oxygen_bond_angstrom": 1.967, "share_of_its_oxygens_on_Si": 0.86, "share_of_its_oxygens_on_Hf": 0.29}}, "Si_O_Si_bridges": 41, "oxygens_on_one_Si": 14, "O_O_bonds": 0}, "structure_from_the_learned_potentials": {"cell_angstrom": [10.5, 10.5, 28.0], "elements": "O Si O O Si O O O Si O O O Si Si O O Si O O Si Si Si O O O O O O O Si Si O O Si O Si Si O Si O O O O O O O Si O O Si O Si O Si O Si O O O Si O O O Si O O Si Si O O O O O O Hf O O Hf O Hf O Hf O O Hf O O O O O O Hf O O Hf Hf O O Hf O Hf O O O O O O Hf Hf Hf O Hf O Hf Hf O Hf O O O O Hf O O O Hf Hf O O Hf O O O Hf O O Hf O O O Hf O O O Be O Be O Be O Li Be Be O Be Li O O O", "tags": "111010011110011110000000011011011100110100001000111110100110100100001011222122221211212122112121111122112111112221121122112212211222121112221221111111111111111", "positions_angstrom": [[0.834, 9.832, 12.485], [10.272, 10.374, 11.431], [6.06, 6.228, 9.327], [5.727, 4.44, 7.519], [5.509, 5.976, 14.043], [9.86, 3.636, 6.12], [4.069, 10.345, 7.858], [6.299, 6.106, 12.596], [2.36, 9.908, 13.009], [6.775, 3.799, 9.814], [7.678, 8.405, 10.93], [3.89, 1.062, 5.516], [5.192, 7.603, 6.304], [6.02, 1.267, 11.119], [1.17, 5.287, 10.543], [3.301, 5.683, 9.19], [1.782, 6.315, 9.432], [2.062, 2.992, 5.868], [9.553, 6.292, 6.278], [6.739, 4.906, 8.677], [4.602, 10.347, 6.313], [10.162, 10.208, 6.746], [0.714, 2.523, 8.056], [4.682, 3.587, 5.432], [3.867, 2.398, 7.774], [3.126, 8.634, 12.332], [0.01, 9.92, 15.244], [0.279, 1.008, 5.948], [8.965, 2.425, 9.27], [8.611, 8.726, 9.568], [3.622, 2.554, 6.155], [1.919, 7.806, 9.992], [4.884, 2.179, 11.784], [7.556, 9.512, 12.195], [6.201, 0.14, 6.481], [4.479, 6.776, 9.147], [10.427, 5.748, 13.907], [0.278, 1.205, 10.605], [4.22, 1.172, 8.8], [2.551, 3.39, 11.704], [7.399, 4.626, 5.544], [4.439, 8.884, 5.606], [8.222, 4.952, 7.991], [5.248, 6.187, 5.509], [5.672, 1.132, 9.526], [1.017, 6.368, 7.985], [5.783, 4.693, 5.927], [9.318, 7.638, 8.613], [4.389, 7.16, 14.228], [2.071, 4.933, 11.876], [3.142, 1.328, 10.013], [3.295, 1.992, 11.516], [8.875, 10.485, 12.274], [8.778, 4.847, 6.444], [6.19, 10.317, 11.837], [7.301, 9.563, 6.983], [8.658, 9.953, 6.204], [2.848, 0.865, 12.56], [3.223, 6.035, 12.068], [10.303, 7.266, 7.369], [7.447, 1.956, 11.378], [10.142, 0.188, 8.3], [4.367, 7.405, 7.674], [8.089, 3.095, 10.444], [7.586, 9.566, 8.586], [0.325, 8.695, 6.715], [10.347, 1.604, 9.067], [0.586, 2.57, 6.44], [8.796, 4.176, 11.374], [6.732, 8.081, 6.581], [9.908, 9.301, 10.311], [4.509, 7.879, 10.306], [8.744, 9.438, 20.554], [5.244, 6.716, 20.753], [1.745, 8.19, 22.139], [8.924, 5.398, 16.97], [3.486, 1.794, 22.563], [10.491, 0.353, 21.033], [5.238, 4.186, 20.556], [10.491, 5.602, 21.04], [6.939, 4.998, 18.621], [5.247, 8.189, 22.144], [3.319, 2.755, 18.402], [0.175, 2.865, 18.188], [6.992, 0.352, 21.04], [1.768, 5.282, 16.961], [6.99, 1.791, 22.568], [5.782, 2.082, 17.677], [10.494, 9.485, 22.506], [1.742, 6.715, 20.751], [3.582, 0.043, 18.949], [8.915, 4.087, 18.443], [1.741, 1.466, 20.747], [10.259, 0.252, 18.847], [8.738, 2.938, 22.144], [1.874, 9.264, 18.402], [1.999, 0.146, 16.926], [9.314, 4.596, 14.288], [5.281, 9.067, 18.421], [3.51, 5.319, 18.953], [1.739, 2.937, 22.14], [6.998, 9.485, 22.516], [8.698, 7.906, 16.586], [8.377, 2.201, 18.005], [3.494, 7.046, 22.563], [4.958, 10.04, 16.712], [3.526, 8.009, 18.757], [5.113, 3.793, 18.423], [8.717, 9.368, 15.217], [3.485, 6.527, 17.299], [10.491, 1.791, 22.564], [3.492, 5.602, 21.038], [8.743, 6.716, 20.752], [3.836, 1.177, 17.052], [1.761, 4.005, 18.49], [8.741, 1.468, 20.751], [0.166, 6.679, 17.057], [7.117, 7.964, 18.583], [3.496, 9.488, 22.514], [10.496, 7.043, 22.567], [0.051, 5.369, 18.934], [8.675, 9.284, 18.398], [5.25, 9.436, 20.558], [5.242, 1.464, 20.754], [0.261, 6.759, 15.09], [8.745, 8.189, 22.141], [6.992, 5.601, 21.041], [10.491, 8.22, 18.436], [2.606, 9.735, 14.578], [3.492, 0.352, 21.037], [6.982, 4.234, 22.518], [1.748, 9.437, 20.553], [9.506, 6.596, 12.805], [5.238, 2.94, 22.142], [5.269, 7.421, 16.995], [6.964, 0.059, 18.936], [7.133, 6.505, 17.014], [8.733, 4.188, 20.56], [6.996, 7.042, 22.568], [1.739, 4.186, 20.557], [8.122, 5.25, 12.864], [10.484, 4.234, 22.514], [3.487, 4.237, 22.514], [6.796, 6.139, 15.079], [9.822, 1.585, 18.218], [4.922, 4.5, 14.161], [7.15, 1.2, 17.786], [7.465, 8.93, 13.686], [4.422, 3.812, 15.394], [1.953, 7.841, 16.875], [4.359, 8.93, 15.162], [3.106, 8.166, 10.829], [1.485, 10.055, 15.572], [3.793, 2.458, 15.63], [3.494, 7.213, 12.968], [6.116, 7.22, 11.077], [1.194, 5.029, 13.237], [8.065, 10.456, 16.736], [4.705, 4.78, 16.743]]}, "structure_after_r2SCAN": {"cell_angstrom": [10.5, 10.5, 28.0], "elements": "O Si O O Si O O O Si O O O Si Si O O Si O O Si Si Si O O O O O O O Si Si O O Si O Si Si O Si O O O O O O O Si O O Si O Si O Si O Si O O O Si O O O Si O O Si Si O O O O O O Hf O O Hf O Hf O Hf O O Hf O O O O O O Hf O O Hf Hf O O Hf O Hf O O O O O O Hf Hf Hf O Hf O Hf Hf O Hf O O O O Hf O O O Hf Hf O O Hf O O O Hf O O Hf O O O Hf O O O Be O Be O Be O Li Be Be O Be Li O O O", "tags": "111010011110011110000000011011011100110100001000111110100110100100001011222122221211212122112121111122112111112221121122112212211222121112221221111111111111111", "positions_angstrom": [[0.799, 9.844, 12.51], [10.253, 10.373, 11.428], [6.061, 6.226, 9.334], [5.727, 4.44, 7.519], [5.314, 5.779, 14.112], [9.86, 3.636, 6.12], [4.069, 10.345, 7.858], [6.089, 5.866, 12.652], [2.321, 9.901, 13.039], [6.749, 3.774, 9.788], [7.683, 8.364, 10.939], [3.89, 1.062, 5.516], [5.192, 7.603, 6.304], [6.029, 1.241, 11.123], [1.121, 5.26, 10.512], [3.294, 5.69, 9.214], [1.766, 6.308, 9.438], [2.062, 2.992, 5.868], [9.553, 6.292, 6.278], [6.739, 4.906, 8.677], [4.602, 10.347, 6.313], [10.162, 10.208, 6.746], [0.714, 2.523, 8.056], [4.682, 3.587, 5.432], [3.867, 2.398, 7.774], [3.096, 8.625, 12.367], [-0.089, 9.42, 15.353], [0.279, 1.008, 5.948], [8.975, 2.44, 9.294], [8.604, 8.716, 9.57], [3.622, 2.554, 6.155], [1.894, 7.788, 10.027], [4.882, 2.131, 11.809], [7.562, 9.479, 12.202], [6.201, 0.14, 6.481], [4.479, 6.776, 9.147], [10.296, 5.398, 13.988], [0.278, 1.196, 10.606], [4.22, 1.172, 8.8], [2.563, 3.364, 11.635], [7.399, 4.626, 5.544], [4.439, 8.884, 5.606], [8.222, 4.952, 7.991], [5.248, 6.187, 5.509], [5.673, 1.125, 9.531], [1.017, 6.368, 7.985], [5.783, 4.693, 5.927], [9.318, 7.638, 8.613], [4.319, 7.07, 14.26], [1.962, 4.858, 11.866], [3.15, 1.281, 10.026], [3.294, 1.957, 11.521], [8.847, 10.478, 12.247], [8.778, 4.847, 6.444], [6.201, 10.294, 11.848], [7.301, 9.563, 6.983], [8.658, 9.953, 6.204], [2.828, 0.858, 12.601], [3.03, 6.005, 12.19], [10.303, 7.266, 7.369], [7.442, 1.962, 11.38], [10.142, 0.188, 8.3], [4.367, 7.405, 7.674], [8.068, 3.111, 10.444], [7.586, 9.566, 8.586], [0.325, 8.695, 6.715], [10.347, 1.604, 9.067], [0.586, 2.57, 6.44], [8.694, 4.245, 11.381], [6.732, 8.081, 6.581], [9.906, 9.289, 10.312], [4.489, 7.838, 10.349], [8.634, 8.877, 20.704], [5.135, 6.154, 20.904], [1.636, 7.628, 22.289], [8.774, 4.861, 17.103], [3.377, 1.233, 22.713], [10.382, -0.208, 21.183], [5.128, 3.625, 20.707], [10.382, 5.041, 21.19], [6.838, 4.479, 18.818], [5.137, 7.628, 22.294], [3.215, 2.253, 18.522], [0.077, 2.338, 18.331], [6.883, -0.21, 21.19], [1.686, 4.779, 17.134], [6.881, 1.23, 22.718], [5.693, 1.572, 17.868], [10.385, 8.924, 22.656], [1.633, 6.154, 20.901], [3.476, -0.467, 19.075], [8.792, 3.556, 18.589], [1.632, 0.904, 20.897], [10.178, -0.285, 18.989], [8.629, 2.377, 22.294], [1.735, 8.791, 18.522], [1.884, -0.31, 17.049], [9.144, 4.262, 14.286], [5.16, 8.584, 18.548], [3.408, 4.791, 19.11], [1.629, 2.376, 22.29], [6.888, 8.924, 22.666], [8.588, 7.365, 16.688], [8.279, 1.658, 18.184], [3.385, 6.484, 22.713], [4.856, 9.585, 16.843], [3.404, 7.513, 18.926], [5.025, 3.287, 18.583], [8.631, 8.861, 15.32], [3.372, 6.064, 17.495], [10.382, 1.229, 22.714], [3.383, 5.041, 21.188], [8.634, 6.154, 20.902], [3.736, 0.728, 17.152], [1.652, 3.484, 18.639], [8.632, 0.907, 20.901], [0.042, 6.145, 17.208], [7.008, 7.42, 18.693], [3.387, 8.926, 22.665], [10.386, 6.482, 22.718], [-0.073, 4.832, 19.074], [8.561, 8.738, 18.518], [5.14, 8.875, 20.708], [5.133, 0.903, 20.904], [0.245, 6.223, 15.268], [8.636, 7.628, 22.291], [6.882, 5.04, 21.192], [10.363, 7.689, 18.576], [2.511, 9.673, 14.62], [3.382, -0.21, 21.187], [6.873, 3.672, 22.668], [1.639, 8.875, 20.704], [9.342, 6.458, 13.1], [5.129, 2.378, 22.293], [5.141, 6.962, 17.138], [6.851, -0.481, 19.076], [6.984, 5.995, 17.119], [8.624, 3.627, 20.71], [6.887, 6.48, 22.719], [1.63, 3.625, 20.707], [7.95, 5.12, 12.97], [10.375, 3.672, 22.664], [3.378, 3.675, 22.665], [6.668, 5.847, 15.107], [9.728, 1.058, 18.378], [4.589, 4.378, 14.348], [7.043, 0.684, 17.957], [7.468, 8.825, 13.672], [4.339, 3.502, 15.553], [1.834, 7.354, 17.044], [4.231, 8.712, 15.22], [3.083, 8.156, 10.855], [1.366, 9.73, 15.644], [3.819, 2.093, 15.799], [3.403, 7.19, 13.018], [6.074, 7.144, 11.142], [0.982, 4.738, 13.151], [7.982, 9.913, 16.871], [4.745, 4.361, 16.929]]}, "run_times": ["melt and quench of 2 cells with the learned potential PET-MAD, 64 runs (159 atoms): 2,230 to 5,603 s each on 4 vCPUs (AMD EPYC, Intel Xeon).", "r²SCAN relaxation, 128 runs (159 atoms): 107 to 1,411 s each on 16 vCPUs (AMD EPYC, Intel Xeon).", "HSE06 single point, 4 runs (159 atoms): 487 to 757 s each on 16 vCPUs (AMD EPYC, Intel Xeon)."]}